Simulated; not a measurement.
{"formula": "YPt2CuAl", "space_group": "I-4m2", "property": "electric field gradients and quadrupole couplings", "method": {"name": "r²SCAN", "program": "dft", "known_error": "These runs use's own PAW data, which differ from the ground state's."}, "notes": ["The gradients are for atoms at rest. Vzz is the tensor's principal value of largest size. A coupling is the size of eQVzz/h, for the isotope's tabulated quadrupole moment Q (Stone, IAEA, INDC(NDS)-0833, 2021).", "Spin–orbit coupling is left out, which can move the gradients at and beside Pt. In our tests it moved some heavy elements' by next to nothing, and Bi's in Bi₂Se₃ by over half.", "We haven't compared a gradient at Pt with measurement, so the known error doesn't cover it."], "caution": "Some of these results are doubtful; see the notes after them.", "structure": {"cell": {"a": 3.798, "c": 12.275}, "sites": [["Y", "2a", 0, 0, 0], ["Pt", "4e", 0, 0, 0.389], ["Cu", "2c", 0, 0.5, 0.25], ["Al", "2d", 0, 0.5, 0.75]], "relaxed_in": "r²SCAN", "starting_structure": "a calculated one from the Alexandria database"}, "values": {"sites": {"Y": {"Vzz_1e21_V_per_m2": 8.43, "asymmetry": 0.0}, "Pt": {"Vzz_1e21_V_per_m2": -28.0, "asymmetry": 0.06, "Vzz_axis": "along c (towards a neighbouring Pt)"}, "Cu": {"Vzz_1e21_V_per_m2": -0.8, "asymmetry": 0.0, "isotope": "63Cu", "quadrupole_coupling_size_MHz": 4.25, "highest_NQR_line_MHz": 2.12}, "Al": {"Vzz_1e21_V_per_m2": -0.53, "asymmetry": 0.0, "isotope": "27Al", "quadrupole_coupling_size_MHz": 1.88, "highest_NQR_line_MHz": 0.565}}}, "ground_state": {"method": "r²SCAN", "program": "dft", "energy_above_hull_meV_per_atom": 86, "magnetic_order": "none"}, "notes_on_the_results": {"notes": ["By Löwdin's projections in the DFT code, Pt's d orbitals hold 9.12 electrons, and dxy + dx²−y² − (dxz + dyz)/2 − dz² is +0.06, with z along the axis of Vzz. These counts move charge from anions to cations, so they compare only between sites with like neighbours, and to about 0.03 electron. A positive imbalance makes Vzz more positive, but uneven p orbitals, which aren't counted, often outweigh it.", "The gradient at Pt is what is left of large parts that cancel.", "At Y, Cu and Al, a coarser mesh of k-points may change the gradient by up to a quarter, or by 0.04 × 10²¹ V/m² where it is small."]}, "run_times": {"this_property": ["r²SCAN single point with electric field gradients (5 atoms, 4,608 k-points): 43 s on 4 vCPUs (Intel Xeon).", "r²SCAN single point with electric field gradients on a coarser k-mesh as a check (5 atoms, 2,304 k-points): 25 s on 4 vCPUs (Intel Xeon).", "r²SCAN single point (5 atoms, 972 k-points): 27 s on 4 vCPUs (Intel Xeon).", "Together these used 6.3 vCPU-minutes."]}}